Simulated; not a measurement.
{"formula": "La2Cu4GaSi3", "space_group": "P-4m2", "property": "relaxed structure and formation energy", "method": {"name": "r²SCAN", "program": "dft", "known_error": "On alloys and other crystals with few anions or none in our tests, it missed measured formation enthalpies by 0.05 eV per atom and volumes by 1.5% on average. Its competing phases and elements may have used any of our builds. Put on one zero, their energies agreed within 0.13 meV per atom in nine of ten, but about one magnetic run in fifty ended in another state."}, "notes": ["A learned potential took the relaxation's first steps, and DFT finished it. No distortion of lower symmetry was looked for, except any that an order of spins or orbitals brings, so the crystal may be unstable against one.", "The hull is built from a list of measured and predicted phases of these elements, in the same method. Most of those were relaxed by a learned potential and then loosely by DFT, which in a few left the potential's cell as it was.", "In our tests the cohesive energies of 22 transition metals missed by 0.4 eV per atom on average, and a compound carries its elements' errors in proportion.", "The states at the Fermi level are averaged over about 0.1 eV.", "A label such as Cu1 counts that element's sites, in the structure's order.", "The formation energy is relative to double hcp La, fcc Cu, α-Ga and diamond Si.", "Our list of phases has no other structure of this formula, so none was compared."], "structure": {"cell": {"a": 4.159, "c": 9.995}, "sites": [["La", "2g", 0, 0.5, 0.2447], ["Cu", "1a", 0, 0, 0], ["Cu", "1b", 0.5, 0.5, 0], ["Cu", "2g", 0, 0.5, 0.6316], ["Ga", "1c", 0.5, 0.5, 0.5], ["Si", "1d", 0, 0, 0.5], ["Si", "2g", 0, 0.5, 0.8738]], "relaxed_in": "r²SCAN", "before_relaxation": {"source": "a calculated one from the Alexandria database", "space_group": "P-4m2", "cell": {"a": 4.173, "c": 10.063}, "sites": [["La", "2g", 0, 0.5, 0.2448], ["Cu", "1a", 0, 0, 0], ["Cu", "1b", 0.5, 0.5, 0], ["Cu", "2g", 0, 0.5, 0.6334], ["Ga", "1c", 0.5, 0.5, 0.5], ["Si", "1d", 0, 0, 0.5], ["Si", "2g", 0, 0.5, 0.8732]]}}, "values": {"formation_energy_eV_per_atom": -0.564, "energy_above_hull_meV_per_atom": 26, "cohesive_energy_eV_per_atom": 4.59, "band_gap_eV": 0.0, "states_at_fermi_level_per_eV_per_atom": 0.35, "unenhanced_sommerfeld_coefficient_mJ_per_K2_per_mol_of_atoms": 0.83, "density_g_per_cm3": 6.59, "volume_Å3_per_atom": 17.29, "magnetic_order": "none", "dimensions_of_bonding": 3, "is_polar": false, "nearest_neighbours_Å": {"Cu–Si": 2.42, "Cu–Ga": 2.46, "La–Si": 3.17}, "neighbours": {"La": "6 Si (4 at 3.17 and 2 at 3.29 Å), 8 Cu (4 at 3.19 and 4 at 3.21 Å) and 2 Ga at 3.29 Å [1 more Si at 3.71 Å]", "Cu1 and Cu2": "4 Si at 2.43 Å, 4 Cu at 2.94 Å and 4 La at 3.21 Å", "Cu3": "3 Si (1 at 2.42 and 2 at 2.46 Å), 2 Ga at 2.46 Å and 4 La at 3.19 Å", "Ga": "4 Cu at 2.46 Å, 4 Si at 2.94 Å and 4 La at 3.29 Å", "Si1": "4 Cu at 2.46 Å, 4 Ga at 2.94 Å and 4 La at 3.29 Å [distorted cuboctahedron]", "Si2": "5 Cu (1 at 2.42 and 4 at 2.43 Å) and 4 La at 3.17 Å [1 more La at 3.71 Å]"}, "shortest_distances_of_other_pairs_Å": {"Si–Si": 3.87}, "lowest_mixture_of_other_formulas": [{"formula": "LaCu2Si2", "space_group": "I4/mmm", "share_of_atoms": 0.5, "formation_energy_eV_per_atom": -0.615, "structure_is_from": "the Materials Project"}, {"formula": "LaCu2GaSi", "space_group": "P4/nmm", "share_of_atoms": 0.5, "formation_energy_eV_per_atom": -0.566, "structure_is_by_analogy": true}], "energy_above_that_mixture_meV_per_atom": 26}, "notes_on_the_results": {"notes": ["No lower state came from starting with parallel or opposed spins."]}, "run_times": {"relaxation_and_ground_state": ["The learned potential PET-MAD, first guess at the structure, which DFT may not use (10 atoms): 16 s on 4 vCPUs (AMD EPYC).", "r²SCAN single point, 10 runs: from 12 s (10 atoms, 196 k-points, light settings) to 52 s (20 atoms, 98 k-points, spin-polarised, light settings) on 4 vCPUs (AMD EPYC), summing to 4.3 min.", "r²SCAN single point, 2 runs (20 atoms, 108 k-points, spin-polarised, light settings): 20 to 25 s each on 16 vCPUs (AMD EPYC).", "r²SCAN relaxation (10 atoms, 256 k-points, 5 steps): 11 s on 16 vCPUs (AMD EPYC).", "r²SCAN single point with band energies (10 atoms, 256 k-points, bands at 144 k-points): 13 s on 16 vCPUs (AMD EPYC).", "Together these used 37 vCPU-minutes."]}}